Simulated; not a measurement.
{"title": "On bare monoclinic HfO₂(-111), one Hf atom takes 3 CH₃COO", "sort": "removal by an acid", "process": "A model of a step in thermal atomic layer etching. Materials and reagents are varied systematically, so this pair needn't be a known or workable etch.", "surface": "bare monoclinic HfO₂(-111). The reacting atom is one of the top Hf atoms, chosen for its low coordination. It starts with 6 O as neighbours.", "notation": "Each energy is that of its equation's right side less the left, so it's negative where energy is released. What isn't in square brackets is a gas.", "series": [{"series": "On oxides, a metal atom takes 3 CH₃COO", "what_changes": "the surface", "here": "bare monoclinic HfO₂(-111)"}, {"series": "On bare monoclinic HfO₂(-111), one Hf atom takes 3 of an anionic ligand", "what_changes": "the ligand", "here": "CH₃COO"}, {"series": "On bare monoclinic HfO₂(-111), one Hf atom takes one CH₃COO after another", "what_changes": "their number", "here": 3}], "method": {"slab": "The slab was cut from the bulk crystal, with 3 trilayers, of which the lowest is held. Its back is bare and relaxed. For this record DFT relaxed all but the 36 held atoms of the slab's 108 (Hf₃₆O₇₂), in a periodic cell of 11.87 by 12.09 Å at 114° (1.31 nm²) that is 27.5 Å high.", "dft": "Plane-wave PAW DFT in our DFT code, with a cutoff of 570 eV (around which the plane waves fade out), the Γ point alone, Gaussian smearing of 0.02 eV and a dipole correction. Each gas is one molecule in a box, at the same cutoff. Structures were converged on r²SCAN+rVV10's own forces, to 0.03 eV/Å unless a doubt says otherwise, by our optimiser, in which a learned potential only chooses the next point. Each energy is then a single point with a search for lower electronic states, magnetic ones included. The values in HSE06-D3(BJ), rev-vdW-DF2, RPBE and ωB97M-V are such single points on r²SCAN+rVV10's structures, and not those methods' own minima or saddles. RPBE has no dispersion term, so can put a state that dispersion binds, as it does a large adsorbed molecule, far too high.", "search": "Each changed surface was searched with the potential PET-MAD-S 1.6, learned from r²SCAN without spin, with D3(BJ) added, in 528 to 672 relaxations from random starts, short hot dynamics, ligands placed anew, hops of anions and hops of protons. Only forms in which every ligand is whole and bonded to the reacting atom, and no other metal atom has moved by over 1.6 Å, were counted. Those counts include a deeper search, from new starts and with more moves of anions, for the surface with 2 CH₃COO on its Hf atom and 2 H on its O atoms and the surface with 3 CH₃COO on its Hf atom and 3 H on its O atoms. Molecules' shapes and spins were searched with the learned potential OrbMol-v2. DFT relaxed the lowest one or few of each, and its own lowest is given. A lower form may exist."}, "known_errors": ["This sort missed our check against whether acetylacetone etches oxide powders continuously, a little or not at all, which tests only an order. Over 9 cases, the energy of an atom's whole removal from one flat face in r²SCAN+rVV10 put 7 of 20 like pairs (35%) in the measured order, where the mark was 75% and chance gives 50%. So these energies alone don't tell which oxides an acid etches. No other acid was tested. Split afterwards, 4 of 6 pairs of one valence were right, but only 3 of the other 14. The likely reason is that these energies lack the entropy of the gas that is used up, and so favour a metal that takes more ligands.", "A search with twice the effort and another seed led DFT to a form of one of the changed surfaces over 0.1 eV lower in 11 of 46 repeated cases (by up to 1.33 eV). Those repeats were made without any deeper search. On halides, slabs with 1.5 to 2.1 times the atoms changed 12 cases' energies by 0.076 eV on average (2.1% of their mean size), and by at most 0.22. VASP, on the same structures and where it found the same total moments, changed 26 cases' energies by 0.035 eV on average (1.3% of their mean size), and by at most 0.18. A finer k-mesh changed 24 cases' energies by 0.007 eV on average (0.2% of their mean size), and by at most 0.08.", "With two or more ligands on the atom, one search alone can miss a far lower form. ", "Molecules and crystals passed our check of the changes between like cases, against measured or tabulated enthalpies, which include the vibrations that these energies lack. r²SCAN+rVV10's mean errors, with their shares of the enthalpies' mean size, were 0.17 eV (5%) for 19 sublimations of halides, 0.10 eV (9%) for 13 gaseous dimers and adducts, 0.31 eV (33%) for 9 gas reactions that each exchange two to four F for Cl (half of it from InF₃ alone) and 0.33 eV (35%) for 4 reactions that form gaseous acetylacetonates. In the first two groups its values mostly lie above the enthalpies. On r²SCAN+rVV10's structures the four shares were 4, 8, 50 and 52% in HSE06-D3(BJ); 11, 10, 39 and 46% in rev-vdW-DF2; 43, 42, 41 and 53% in RPBE; 4, 5, 35 and 24% in ωB97M-V.", "Energies are electronic ones, extrapolated to no smearing, with no zero-point, thermal or entropy terms and no spin–orbit coupling. They hold for this slab and coverage, and the slab's size wasn't varied for this case.", "These are differences between minima. No barrier was calculated, nor any decomposition of the ligands, and each gas is the one written molecule, though some would condense or form larger ones."], "values": [{"quantity": "energy to take up the last ligand from its acid", "definition": "[the surface with 2 CH₃COO on its Hf atom and 2 H on its O atoms] + CH₃COOH → [the surface with 3 CH₃COO on its Hf atom and 3 H on its O atoms]", "eV": {"r²SCAN+rVV10": -2.03, "HSE06-D3(BJ)": -1.88, "rev-vdW-DF2": -1.69, "RPBE": -0.47, "ωB97M-V": -2.12}, "agreement": "The 4 methods with dispersion agree on the sign, and span 0.43 eV, or 21% of r²SCAN+rVV10's value. RPBE, without dispersion, has the same sign as r²SCAN+rVV10."}], "notes": ["In the search for the surface with 2 CH₃COO on its Hf atom and 2 H on its O atoms, the learned potential met a form 0.96 eV below its own lowest, in which a ligand was no longer bonded to the reacting atom, and which DFT didn't calculate. That form was passed over, so the state may be metastable.", "With 2 CH₃COO, 1 of the surface's own O has changed site. That state's energy includes this, on which the methods can differ much.", "In the search for the surface with 3 CH₃COO on its Hf atom and 3 H on its O atoms, the learned potential met a form 0.24 eV below its own lowest, in which a ligand was no longer bonded to the reacting atom, and which DFT didn't calculate. That form was passed over, so the state may be metastable.", "With 3 CH₃COO, 1 of the surface's own O has changed site. That state's energy includes this, on which the methods can differ much.", "With 3 CH₃COO, a ligand is mainly bonded to a neighbouring Hf atom."], "states": {"about": "All of these are r²SCAN+rVV10's, unless a key names another method. An atom's number is its place in the cell, and a bonded neighbour is any atom within about 1.3 times the sum of the covalent radii. A slab's gap and edges are those of the whole thin slab at its k-points, surface states and underside included, so they aren't the material's own. The dipole is the whole cell's, and is positive where its positive end is on top. Numbers differ from state to state. Positions are those of the reacting atom, its ligands and their bonded neighbours, or of the atoms around a vacancy, with the vacuum along +z.", "each": [{"state": "the starting surface", "formula": "Hf₃₆O₇₂", "bonded_neighbours_Å": {"Hf99": "O106 1.97, O75 1.99, O96 2.11, O78 2.24, O102 2.26, O105 2.26"}, "bonds_that_tie_it_to_the_surface_Å": {"Hf99": [1.97, 1.99, 2.11, 2.24, 2.26, 2.26]}, "bader_charges_e": {"Hf99": 2.69}, "gap_eV": {"r²SCAN+rVV10": 4.56, "HSE06-D3(BJ)": 5.67}, "band_edges_from_the_vacuum_eV": {"r²SCAN+rVV10": {"highest_filled": -6.86, "lowest_empty": -2.3}, "HSE06-D3(BJ)": {"highest_filled": -7.54, "lowest_empty": -1.87}}, "dipole_e_Å": 0.0, "positions_Å": "O75 -0.26 2.71 12.28; O78 -3.05 3.57 12.62; O96 0.09 5.15 13.83; Hf99 -1.19 3.47 13.87; O102 -2.40 1.60 14.22; O105 -2.34 5.36 14.33; O106 0.33 2.60 14.77"}, {"state": "the surface with 2 CH₃COO on its Hf atom and 2 H on its O atoms", "formula": "Hf₃₆C₄H₈O₇₆", "other_starts_relaxed_by_dft_lie_higher_by_eV": [0.46, 0.51], "bonded_neighbours_Å": {"Hf99": "O96 2.05, O75 2.08, O78 2.08, O112 2.18, O102 2.20, O105 2.22, O116 2.33", "H123": "O106 0.96", "H124": "O108 0.99"}, "bonds_that_tie_it_to_the_surface_Å": {"Hf99": [2.05, 2.08, 2.08, 2.2, 2.22]}, "ligands'_bonds_to_metal_atoms_Å": ["CH₃COO: O109–Hf89 2.18, O112–Hf99 2.18", "CH₃COO: O116–Hf82 2.25, O116–Hf99 2.33, O119–Hf88 2.27"], "rise_from_its_starting_place_Å": -0.01, "bader_charges_e": {"Hf99": 2.75, "O109": -1.3, "O112": -1.27, "O116": -1.32, "O119": -1.27, "sum over the ligands": -1.48}, "gap_eV": {"r²SCAN+rVV10": 4.24, "HSE06-D3(BJ)": 5.38}, "dipole_e_Å": 0.67}, {"state": "the surface with 3 CH₃COO on its Hf atom and 3 H on its O atoms", "formula": "Hf₃₆C₆H₁₂O₇₈", "other_starts_relaxed_by_dft_lie_higher_by_eV": [0.0, 1.74, 1.84, 2.06], "bonded_neighbours_Å": {"Hf99": "O96 2.05, O105 2.12, O75 2.13, O78 2.14, O102 2.17, O125 2.24, O116 2.36", "H123": "O106 0.96", "H124": "O108 0.99", "H132": "O107 0.97"}, "bonds_that_tie_it_to_the_surface_Å": {"Hf99": [2.05, 2.12, 2.13, 2.14, 2.17]}, "ligands'_bonds_to_metal_atoms_Å": ["CH₃COO: O109–Hf89 2.33, C110–Hf89 2.68, O112–Hf89 2.28, O112–Hf99 2.82", "CH₃COO: O116–Hf82 2.19, O116–Hf99 2.36, O119–Hf88 2.27", "CH₃COO: O125–Hf99 2.24, O128–Hf93 2.20"], "rise_from_its_starting_place_Å": 0.05, "bader_charges_e": {"Hf99": 2.76, "O109": -1.28, "O112": -1.28, "O116": -1.31, "O119": -1.27, "O125": -1.27, "O128": -1.28, "sum over the ligands": -2.24}, "gap_eV": {"r²SCAN+rVV10": 4.27, "HSE06-D3(BJ)": 5.41}, "band_edges_from_the_vacuum_eV": {"r²SCAN+rVV10": {"highest_filled": -5.69, "lowest_empty": -1.42}, "HSE06-D3(BJ)": {"highest_filled": -6.38, "lowest_empty": -0.97}}, "dipole_e_Å": 0.85, "positions_Å": "O75 -0.24 2.59 12.37; O78 -3.05 3.52 12.64; Hf82 1.49 1.67 13.15; Hf88 1.96 5.60 13.42; Hf89 -4.24 1.98 13.53; Hf93 -1.12 6.92 13.70; O96 0.00 5.06 13.51; Hf99 -1.33 3.55 13.92; O102 -2.12 1.54 14.08; O105 -2.41 5.37 14.12; O106 -3.82 8.65 15.49; O107 -5.87 -1.04 14.86; O108 -5.22 6.36 14.82; O109 -4.28 1.08 15.67; C110 -3.88 2.17 16.17; C111 -3.59 2.31 17.63; O112 -3.71 3.17 15.40; H113 -2.55 2.62 17.73; H114 -4.20 3.11 18.04; H115 -3.77 1.38 18.16; O116 0.65 2.72 14.88; C117 1.32 3.46 15.72; C118 1.51 2.88 17.08; O119 1.81 4.56 15.43; H120 1.89 3.63 17.77; H121 0.57 2.45 17.43; H122 2.23 2.07 16.98; H123 -2.99 8.55 15.95; H124 -4.68 7.10 15.22; O125 -1.11 4.25 16.03; C126 -1.05 5.43 16.50; C127 -1.24 5.58 17.99; O128 -0.85 6.49 15.84; H129 -0.94 4.68 18.52; H130 -0.71 6.45 18.36; H131 -2.31 5.73 18.16; H132 -5.33 -0.42 15.36"}, {"state": "CH₃COOH", "formula": "C₂H₄O₂", "bonded_neighbours_Å": {"H1": "O2 0.97"}, "bader_charges_e": {"H1": 0.59, "O5": -1.23}}]}, "run_times": ["r²SCAN+rVV10 relaxation in our DFT code, with the learned potential PET-MAD choosing the steps, 10 runs (108 to 132 atoms): 40 to 192 s each on 16 vCPUs (AMD EPYC, Intel Xeon, Intel Xeon 6975P-C).", "r²SCAN+rVV10 single point in our DFT code, with a search for lower electronic states, 10 runs (108 to 132 atoms): 88 to 526 s each on 16 vCPUs (AMD EPYC, Intel Xeon, Intel Xeon 6975P-C).", "search for low forms with the learned potential PET-MAD and D3(BJ), 6 runs (111 to 132 atoms): 1,490 to 6,594 s each on 16 vCPUs (AMD EPYC, Intel Xeon).", "search for low forms with the learned potential PET-MAD and D3(BJ), 2 runs (108 to 111 atoms): 1,807 to 2,414 s each on 32 vCPUs (AMD EPYC).", "rev-vdW-DF2 single point in our DFT code, with a search for lower electronic states, 3 runs (108 to 132 atoms): 42 to 159 s each on 16 vCPUs (AMD EPYC, Intel Xeon).", "RPBE single point in our DFT code, with a search for lower electronic states, 3 runs (108 to 132 atoms): 43 to 96 s each on 16 vCPUs (AMD EPYC, Intel Xeon, Intel Xeon 6975P-C).", "HSE06-D3(BJ) single point in our DFT code, with a search for lower electronic states (108 atoms): 19 s on one H200.", "ωB97M-V single point in our DFT code, with a search for lower electronic states (108 atoms): 45 s on one H200.", "HSE06-D3(BJ) single point in our DFT code, with a search for lower electronic states, 2 runs (124 to 132 atoms): 891 to 996 s each on 16 vCPUs (AMD EPYC, Intel Xeon).", "ωB97M-V single point in our DFT code, with a search for lower electronic states, 2 runs (124 to 132 atoms): 2,036 to 3,491 s each on 16 vCPUs (AMD EPYC).", "search for a molecule's low forms with the learned potential OrbMol-v2 (8 atoms): 14 s on 8 vCPUs (Intel Xeon).", "r²SCAN+rVV10 relaxation of a molecule in our DFT code, with the learned potential OrbMol-v2 choosing the steps (8 atoms): 18 s on 16 vCPUs (AMD EPYC).", "r²SCAN+rVV10 single point of a molecule in our DFT code, with a search for lower electronic states (8 atoms): 40 s on 8 vCPUs (AMD EPYC).", "rev-vdW-DF2 single point of a molecule in our DFT code, with a search for lower electronic states (8 atoms): 25 s on 8 vCPUs (AMD EPYC).", "RPBE single point of a molecule in our DFT code, with a search for lower electronic states (8 atoms): 12 s on 8 vCPUs (AMD EPYC).", "HSE06-D3(BJ) single point of a molecule in our DFT code, with a search for lower electronic states (8 atoms): 28 s on 8 vCPUs (AMD EPYC).", "ωB97M-V single point of a molecule in our DFT code, with a search for lower electronic states (8 atoms): 117 s on 8 vCPUs (AMD EPYC)."]}